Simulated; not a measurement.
{"formula": "TlMnInCl4", "space_group": "P2_1/m", "property": "magnetic ground state among collinear orders", "method": {"name": "r²SCAN+U+rVV10 (U = 1.7 eV on Mn)", "program": "dft", "known_error": "On oxides and halides with a U in our tests, it told rightly whether a magnet has a net moment or is an antiferromagnet in 158 of 184, missed measured ordered moments by 0.3 μB on average, and gave an order to 10 of 11 that really have none. Its competing phases and elements may have used any of our builds. Put on one zero, their energies agreed within 0.13 meV per atom in nine of ten, but about one magnetic run in fifty ended in another state."}, "notes": ["The moments are spins alone, and a site's is that within a sphere whose radius is about 0.4 of its atom's shortest bond.", "A label such as Cl1 counts that element's sites, in the structure's order.", "The values with spin–orbit coupling rest on a further run, with no atom moved and the spins started along c. All the others leave it out.", "In our tests on five chlorides and bromides, the gap in r²SCAN with a U was up to 1.5 eV too narrow.", "With spin–orbit coupling a gap in r²SCAN+U+rVV10 is usually too narrow, so it needn't be nearer the real one than the gap without."], "caution": "Some of these results are doubtful; see the notes after them.", "values": {"magnetic_order": "antiferromagnetic", "kind_of_order_is_decided_in_this_method": true, "net_moment_μB_per_formula_unit": 0.0, "site_moments_μB": {"Mn": [4.28, -4.28], "Cl1": [0.03, -0.03], "Cl2": [0.04, -0.04], "Cl3": [0.04, -0.04]}, "with_spin_orbit": {"sizes_of_spin_moments_μB": {"Mn": 4.28}}, "without_it_on_the_same_k_points": {"sizes_of_spin_moments_μB": {"Mn": 4.28}}, "list_of_orders": [{"order": "the ground state's order (spins opposed in half of the Mn–Mn pairs at 5.78 Å, half at 5.96 Å and all at 6.74 Å)", "energy_meV_per_magnetic_atom": -0.9}, {"order": "spins opposed in half of the Mn–Mn pairs at 5.78 Å, half at 5.96 Å and none at 6.74 Å", "energy_meV_per_magnetic_atom": -0.8}, {"order": "spins opposed in all of the Mn–Mn pairs at 5.78 Å, all at 5.96 Å and none at 6.74 Å", "energy_meV_per_magnetic_atom": -0.7}, {"order": "spins opposed in all of the Mn–Mn pairs at 5.78 Å, none at 5.96 Å and none at 6.74 Å", "energy_meV_per_magnetic_atom": -0.7}, {"order": "parallel spins", "energy_meV_per_magnetic_atom": 0}]}, "structure": {"cell": {"a": 6.74, "b": 6.964, "c": 9.085, "beta": 110.12}, "sites": [["Tl", "2e", 0.1893, 0.25, 0.0265], ["Mn", "2e", 0.7967, 0.25, 0.2227], ["In", "2e", 0.301, 0.25, 0.5726], ["Cl", "2e", 0.555, 0.25, 0.3555], ["Cl", "2e", 0.6258, 0.25, 0.9484], ["Cl", "4f", -0.0376, 0.4924, 0.7072]], "relaxed_in": "r²SCAN+U+rVV10 (U = 1.7 eV on Mn)", "starting_structure": "a calculated one from the Alexandria database"}, "ground_state": {"method": "r²SCAN+U+rVV10", "program": "dft", "energy_above_hull_meV_per_atom": 76}, "notes_on_the_results": {"notes": ["By their coarse meshes of k-points, the list's energies can be several meV off.", "The lowest orders that were compared lie within 1 meV per magnetic atom of each other, so in this method the crystal would order only below about 10 K, if at all, unless other pairs of spins couple more strongly.", "Spins are opposed in half of the Mn–Mn pairs at 5.78 Å and in half at 5.96 Å. The spins form alternating (110) layers, 4.7 Å apart.", "This is the lowest state found from 15 collinear starts. The list's distances and energies, per Mn, are from rougher runs with fewer k-points, on the structure relaxed from parallel spins. With the full k-points, and relaxed only where that promised a gain, this state lies 0.9 meV per Mn below parallel spins. Relaxing this order promised next to no gain, so its structure is the one to which the parallel start relaxed. The list leaves out further states, from −0.6 up.", "The ground state's band edges weren't searched for again with spin–orbit coupling, so its gap with that may be too wide."]}}